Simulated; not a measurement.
{"material": "amorphous Si₈₉B₆Ca₅ oxynitride with 68% N", "nominal_atomic_percent": {"B": 2.47, "Ca": 2.06, "N": 40.05, "O": 18.85, "Si": 36.58}, "how_its_cells_were_made": "The learned potential PET-MAD-S 1.6 cooled 6 melts of about 101 atoms (starting temperature 4000 to 4400 K) at 110 to 120 K/ps, with its pressure corrected to DFT's, to 45% of their starting temperature, and then to 300 K in a few ps. VASP, in r²SCAN+rVV10 without spin, then relaxed each glass's atoms and volume at 0 K. Springs kept the hot anions from pairing. So fast a quench leaves more disorder than a real glass has, and the composition may really crystallise or unmix.", "caution": "Some of these results are doubtful; see the notes after them.", "cell": "Number 4 of 6. One cell's values scatter about the glass's.", "atoms_in_the_cell": {"B": 3, "Ca": 2, "N": 41, "O": 19, "Si": 37}, "structure": {"method": "A learned potential's quench, last relaxed in r²SCAN+rVV10 by our DFT code.", "cubic_cell_side_angstrom": 10.597, "positions_angstrom": {"B": [[1.03, 7.44, 3.23], [1.07, 6.77, 1.1], [4.65, 7.49, 10.2]], "Ca": [[0.14, 2.24, 3.55], [8.54, 10.0, 0.29]], "N": [[10.34, 8.18, 3.5], [9.71, 6.07, 8.63], [7.92, 2.49, 8.72], [9.98, 3.98, 0.08], [9.5, 8.83, 8.92], [6.9, 5.21, 8.54], [8.78, 4.62, 6.89], [5.51, 1.42, 7.7], [2.66, 3.65, 3.19], [9.93, 1.19, 10.33], [3.04, 5.04, 5.47], [8.94, 0.28, 3.58], [3.96, 1.03, 9.89], [10.57, 4.31, 4.7], [3.71, 10.4, 5.28], [9.01, 10.3, 6.35], [2.85, 2.7, 7.82], [1.05, 5.25, 1.42], [7.46, 7.74, 4.2], [6.55, 0.9, 5.16], [3.23, 7.68, 6.5], [1.19, 4.34, 7.01], [0.25, 10.21, 1.72], [1.63, 2.4, 0.89], [4.94, 3.36, 9.61], [4.24, 8.69, 10.13], [6.38, 3.54, 6.41], [2.58, 0.92, 2.93], [0.78, 10.55, 4.65], [5.64, 9.82, 3.1], [7.7, 4.71, 4.41], [5.62, 9.01, 5.97], [1.55, 6.25, 3.8], [5.14, 6.2, 10.41], [0.3, 7.55, 0.22], [7.78, 7.7, 7.1], [1.83, 10.1, 10.41], [1.77, 7.74, 1.98], [5.67, 6.25, 5.85], [8.89, 6.03, 2.26], [4.01, 5.35, 7.96]], "O": [[3.74, 5.6, 1.9], [5.15, 4.33, 4.07], [2.01, 4.57, 9.64], [6.43, 4.79, 1.82], [4.31, 2.42, 5.33], [3.46, 9.93, 7.95], [7.96, 8.51, 1.96], [8.9, 3.61, 2.33], [0.69, 6.67, 6.14], [1.93, 2.15, 5.27], [8.88, 2.32, 5.3], [5.67, 7.27, 2.22], [7.41, 10.25, 8.58], [1.4, 7.37, 8.53], [6.48, 1.21, 10.46], [0.61, 1.16, 7.14], [4.5, 2.41, 1.62], [10.37, 3.17, 8.47], [0.96, 9.2, 6.85]], "Si": [[1.51, 2.46, 6.81], [2.61, 4.37, 8.13], [7.42, 3.79, 7.72], [2.37, 5.26, 2.68], [0.14, 10.44, 6.26], [1.21, 5.34, 5.29], [1.11, 3.9, 0.19], [3.99, 9.25, 6.54], [4.2, 2.08, 8.58], [5.4, 10.21, 4.67], [9.42, 2.59, 9.67], [6.52, 8.49, 2.88], [8.47, 9.27, 7.69], [2.4, 0.6, 4.52], [8.8, 7.56, 3.09], [6.66, 7.69, 5.75], [2.92, 2.27, 2.13], [5.05, 2.01, 0.18], [3.37, 10.03, 9.61], [7.78, 4.78, 2.74], [3.7, 3.74, 4.58], [9.83, 4.8, 1.55], [1.14, 8.97, 0.92], [8.27, 0.74, 5.03], [10.32, 9.95, 3.38], [4.02, 6.15, 6.39], [0.79, 0.82, 0.49], [1.58, 7.74, 6.97], [6.22, 4.76, 5.2], [8.16, 6.21, 7.86], [10.28, 4.66, 7.82], [5.7, 2.01, 6.09], [5.26, 5.02, 9.14], [9.04, 3.98, 5.24], [10.48, 7.52, 9.18], [6.82, 1.14, 8.8], [5.27, 5.91, 1.52]]}}, "density": {"method": "The volume that VASP's r²SCAN+rVV10 gave after the learned potential's quench.", "known_error": "It was 4% from the measured density (root mean square) in 45 oxide glasses and dense films.", "g_per_cm3": 2.83}, "thermal_conductivity": {"method": "Calculated by the harmonic theory of Allen and Feldman, in r²SCAN+rVV10 without spin, by our plane-wave PAW DFT code. That relaxed the cell's atoms again at its volume, to 0.003 eV/Å, and found its force constants by perturbation theory, at 500 eV and Γ. They were interpolated to 4×4×4 wavevectors, with the long-ranged forces of the Born charges. A mode's diffusivity sums its couplings to the others by the heat flux, and we gave that sum's delta function a Gaussian's standard deviation of 1.7 meV, which is four spacings of the lower half of the modes. The modes have Bose–Einstein statistics, and the structure is frozen at every temperature. Anharmonicity, the long free paths of sound waves, any electrons' heat and a film's interfaces are left out.", "known_error": "It usually reads low, and it failed its check on films. For about 55 bulk oxide glasses at room temperature, it gave a median 0.8 of the measured value, and 0.65 to 1.1 for eight in ten. About a quarter of those were measured as diffusivities, which we multiplied by our own heat capacities. For 19 oxide and nitride films the median was 0.8 too, but that range was 0.5 to 1.6, and it predicted the changes between one laboratory's films no better than assuming none. In–Zn and In–Ga–Zn oxides read 0.45 to 0.75, and no oxide of Hf or Zr could be checked. Other temperatures are nearly unchecked, and the cold values can be much lower still, as Si₃N₄'s was at 100 K.", "cautions": ["Some of these results are doubtful; see the notes after them."], "at_300_k_w_per_m_k": 1.22, "along_x_y_and_z_at_300_k_w_per_m_k": [1.24, 1.36, 1.05], "by_temperature_w_per_m_k": {"100 K": 0.46, "150 K": 0.734, "200 K": 0.943, "250 K": 1.1, "300 K": 1.22, "400 K": 1.38, "500 K": 1.48, "600 K": 1.54}, "notes_on_the_results": {"cautions": ["In this cell, halving or doubling the Gaussian changes the value at 100 K by 14%."]}}, "dielectric_response": {"method": "Perturbation theory in r²SCAN+rVV10 by our DFT code, on a shifted 2×2×2 mesh, with the ions' part from the harmonic modes at Γ. One soft mode can dominate that part in a cell.", "known_error": "These weren't themselves checked against measurements. In 356 oxide cells both constants were a median 2% above those of a method in VASP, whose static constant erred by about 25% against measured oxides. That one was 1.6 to 1.8 times too high for five of nine films with much La or Zr, and only 0.4 to 0.6 of the four highest measured constants, those of Nb₂O₅, SrTa₂O₆, LaLuO₃ and a bismuth borate.", "electronic_dielectric_constant": 3.48, "static_dielectric_constant": 7.17, "mean_born_charges_e": {"B": 1.71, "Ca": 2.41, "N": -2.28, "O": -1.97, "Si": 3.27}}, "notes_on_the_results": {"caution": ["In this cell, as last relaxed in r²SCAN+rVV10 by our DFT code, boron has only two neighbours within 2 Å at 1 of 3 sites. The learned potential's fast quench often leaves such atoms, which a real glass needn't have. In r²SCAN+rVV10, cells with them typically have a harmonic mode at 1,800 to 2,100 cm⁻¹, which cells without them lack."]}, "run_times": ["r²SCAN+rVV10 relaxation, perturbation theory with a field and Allen–Feldman sums in our DFT code (102 atoms): 352 s on 16 vCPUs (AMD EPYC)."]}